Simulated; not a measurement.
{"material": "amorphous SiO₂/largely crystalline HfO₂ with an oxide layer of 50% Ag and 50% Sr, at 10.9×10¹⁴ cations/cm²", "family": "thinner and thicker dipole layers between amorphous silica and largely crystalline hafnia", "design": {"dopant": "Ag", "codopant": "Sr", "share": 50, "cations": 12}, "added_cations_1e14_per_cm2": {"Ag": 5.44, "Sr": 5.44}, "method": "Learned potentials made this structure. NEP89 quenched the two films, and PET-MAD relaxed them, and then, with every mass set to 25 u, melted the middle of the stack at 5000 K, held it at 3200 K for 4.5 ps, cooled it to 1400 K in 9 ps and then to 100 K, and relaxed it. r²SCAN at 500 eV (PAW, Γ point, dipole correction) then relaxed it for up to 12 steps, towards 0.12 eV/Å. Atoms tagged 0 stayed where the potentials put them, and those tagged 2 moved as one body. The undoped stacks' and crystalline oxides' values were calculated beforehand in the DFT code, with the same PAW files. A threshold shift is the vacuum step of a blank, which is the same stack with a layer of HfO₂, less this stack's. The blank's layer has as many cations as this one. What HSE06 adds to the blank is taken from a blank with eight. No cell was tested for whether bonds still join the silica to the hafnia.", "check_against_measurements": "At this dose the method failed its check. With La, Al and Y, mean shifts from the blank were 0.37 V off, where predicting no shift gives 0.29, though the three came out in the measured order. From the stack with no layer, which wasn't the check's zero, they were 0.20 V off. The measured values were interpolated or scaled from other doses, and the other elements and quantities are unchecked at this one. No measured shift was compared for Ag. Measured with Sr alone, in other stacks: the most negative of five caps of unknown dose (Kirsch et al., Applied Physics Letters, 2008), whose shifts were 0.25 to 0.6 V in size (Sivasubramani et al., VLSI Symposium 2007).", "limits": "There is no silicon channel, gate metal or fixed charge, and the layer was put at the interface by hand. The potentials have no explicit long-range electrostatics. PET-MAD's energies favour large dipoles more than r²SCAN's do, so it probably exaggerates differences between layers. The slab's free faces can set its gap. The melt's height is fixed by an assumed volume for each oxide, which the added thickness mostly repeats.", "note": "This is one small glass. Its step scatters from glass to glass by 0.6 to 1.2 V, depending on the layer, so only the mean of many is a prediction. A state's shares are as the DFT code divides it among the atoms, and another division would give other shares.", "zero_of_the_shifts": "The blank only adds HfO₂ to HfO₂, which should shift nothing, yet its vacuum step lies 0.41 ± 0.05 V from that of the stack with no layer, for an unknown cause. So the zero of these shifts is unsure by about that much, and those from the blank were mostly more negative than the measured ones.", "threshold_shift_of_all_cells_V": {"mean": -1.502, "standard_error": 0.084, "cells": 121, "mean_from_the_stack_with_no_layer": -1.075}, "r2SCAN": {"vacuum_step_hafnia_less_silica_eV": -0.513, "slab_gap_eV": 2.081, "highest_filled_state_shares": {"O": 0.93, "Si": 0.0, "Hf": 0.03, "Ag": 0.01, "Sr": 0.02}, "lowest_empty_state_shares": {"O": 0.39, "Si": 0.04, "Hf": 0.01, "Ag": 0.52, "Sr": 0.04}, "threshold_shift_V": -0.826, "largest_force_left_eV_per_angstrom": 0.063, "dopants": {"Ag": {"effective_coordination_number": 2.87, "oxygen_bond_angstrom": 2.283, "share_of_its_oxygens_on_Si": 0.93, "share_of_its_oxygens_on_Hf": 0.2}, "Sr": {"effective_coordination_number": 5.02, "oxygen_bond_angstrom": 2.5, "share_of_its_oxygens_on_Si": 0.58, "share_of_its_oxygens_on_Hf": 0.54}}, "Si_O_Si_bridges": 40, "oxygens_on_one_Si": 16, "O_O_bonds": 0}, "structure_from_the_learned_potentials": {"cell_angstrom": [10.5, 10.5, 30.0], "elements": "O O O O O O O O O O Si O O Si O Si O Si Si Si O O Si O Si Si O O O O O O O O O Si Si Si Si O O O O Si Si Si Si O O O O O O Si O Si Si Si O Si Si O O O Si O O O O O O O Hf O O Hf O O O Hf Hf O Hf O Hf Hf Hf Hf O Hf O O Hf O O O Hf Hf Hf O O O O O O O O O O O O Hf Hf O Hf Hf O O O Hf O O Hf O O O O O Hf O O O O O O Hf O O Hf O O O O Hf O O Ag Ag Ag O Ag O Sr Sr O Sr O Sr Sr O O O Sr Ag Ag", "tags": "000000101001100110010111001110000001011111110011010100101011101010111111111211222211112211212122112222211112221211221211111121212122122122112222111111111111111111111", "positions_angstrom": [[5.554, 1.892, 6.288], [6.562, 4.452, 5.78], [10.26, 9.547, 7.725], [0.335, 1.472, 8.844], [4.855, 10.169, 7.652], [3.696, 0.195, 5.312], [9.026, 2.192, 11.494], [0.95, 10.071, 5.399], [2.091, 8.576, 11.869], [6.982, 8.707, 7.753], [5.445, 3.518, 6.582], [3.558, 7.543, 13.789], [6.594, 1.393, 10.514], [2.313, 3.588, 6.216], [0.058, 5.784, 7.991], [4.289, 6.449, 9.619], [0.501, 3.724, 12.647], [0.138, 5.9, 6.376], [1.889, 1.726, 8.448], [3.228, 10.243, 17.428], [4.656, 7.613, 8.558], [2.82, 5.916, 9.046], [4.125, 3.607, 12.912], [8.47, 4.609, 12.66], [2.177, 0.62, 5.772], [10.296, 10.442, 9.054], [9.199, 2.495, 14.064], [4.293, 0.005, 11.146], [7.863, 3.538, 9.624], [8.821, 9.131, 5.695], [3.919, 3.954, 6.124], [5.776, 3.847, 8.172], [0.394, 7.495, 6.027], [2.238, 0.575, 7.38], [6.264, 9.827, 5.512], [5.929, 0.001, 11.094], [7.304, 8.705, 6.14], [3.296, 1.283, 11.353], [1.152, 5.934, 9.242], [3.349, 3.452, 14.337], [8.754, 0.576, 9.456], [5.784, 5.636, 9.849], [4.012, 6.896, 11.179], [1.518, 4.653, 11.794], [7.601, 5.665, 6.222], [6.919, 4.729, 8.976], [8.086, 1.928, 10.172], [4.35, 9.044, 17.56], [7.612, 5.646, 7.845], [1.676, 6.149, 12.47], [9.173, 5.46, 5.776], [9.943, 8.44, 12.196], [2.057, 3.175, 7.763], [10.387, 9.056, 6.183], [0.543, 9.835, 10.297], [5.102, 0.3, 6.168], [8.379, 7.778, 15.941], [5.566, 8.991, 8.518], [0.88, 4.736, 10.306], [0.64, 8.465, 11.132], [9.384, 3.282, 12.677], [7.103, 7.134, 5.685], [8.302, 6.197, 15.628], [1.957, 2.213, 5.35], [2.9, 7.259, 12.329], [1.336, 4.87, 5.866], [6.095, 9.307, 9.995], [9.972, 8.167, 16.164], [4.458, 2.235, 12.107], [0.717, 7.306, 9.987], [2.777, 1.69, 9.832], [6.638, 10.124, 12.481], [8.382, 2.27, 18.294], [8.359, 9.507, 20.749], [8.236, 6.744, 21.043], [1.277, 7.058, 23.156], [4.807, 4.276, 20.435], [8.383, 1.516, 20.908], [8.276, 5.692, 24.632], [10.027, 4.392, 24.26], [4.779, 1.808, 23.159], [4.779, 5.689, 24.628], [9.749, 5.167, 20.507], [1.32, 1.612, 20.897], [10.259, 10.061, 17.016], [8.205, 7.979, 19.394], [6.525, 9.641, 24.258], [6.53, 4.396, 24.259], [9.797, 3.789, 18.84], [6.697, 0.318, 20.58], [6.525, 8.169, 22.866], [5.434, 4.487, 13.231], [1.276, 1.807, 23.16], [1.358, 6.826, 21.035], [1.276, 8.498, 24.681], [8.275, 0.439, 24.635], [4.751, 7.793, 19.179], [10.034, 0.181, 20.518], [10.025, 9.643, 24.259], [3.028, 2.918, 22.874], [10.027, 2.919, 22.872], [8.274, 8.498, 24.678], [4.78, 3.249, 24.685], [4.727, 6.837, 21.027], [2.922, 6.69, 18.906], [7.306, 3.38, 17.161], [0.394, 0.052, 15.219], [4.773, 0.439, 24.631], [10.027, 8.168, 22.869], [3.027, 8.17, 22.869], [0.987, 3.25, 16.931], [8.276, 7.057, 23.153], [2.936, 5.254, 20.416], [8.613, 0.742, 16.922], [4.776, 7.057, 23.154], [3.028, 4.392, 24.261], [1.182, 9.579, 20.864], [1.278, 5.688, 24.629], [6.45, 6.566, 19.01], [6.419, 5.383, 20.637], [9.937, 6.581, 19.058], [1.095, 4.297, 20.561], [1.391, 8.089, 19.526], [10.034, 9.08, 18.967], [8.278, 3.25, 24.685], [10.362, 1.154, 18.714], [10.024, 5.64, 22.673], [6.682, 1.286, 18.824], [8.277, 1.806, 23.16], [3.132, 0.93, 18.622], [1.276, 3.246, 24.688], [3.019, 0.391, 22.674], [3.32, 8.999, 19.985], [3.027, 5.642, 22.674], [10.022, 0.39, 22.675], [2.931, 0.34, 20.611], [4.776, 8.497, 24.682], [6.524, 0.391, 22.674], [1.145, 2.894, 18.875], [6.253, 9.125, 19.562], [1.274, 0.438, 24.633], [6.528, 5.641, 22.671], [6.53, 2.92, 22.871], [3.025, 9.644, 24.259], [7.971, 4.203, 20.455], [2.85, 3.928, 18.855], [9.192, 6.552, 12.596], [6.483, 6.094, 12.11], [3.672, 0.331, 14.019], [3.049, 4.195, 11.783], [3.467, 5.571, 14.802], [7.772, 8.252, 17.406], [6.401, 10.174, 16.752], [1.276, 2.245, 14.743], [3.766, 0.589, 16.156], [10.21, 5.364, 16.958], [7.627, 8.79, 14.908], [8.924, 10.389, 13.444], [4.867, 2.862, 18.417], [4.79, 1.182, 20.971], [2.173, 1.059, 12.469], [1.764, 9.494, 17.571], [7.28, 4.122, 14.853], [5.63, 8.497, 13.617], [1.728, 8.937, 14.574]]}, "structure_after_r2SCAN": {"cell_angstrom": [10.5, 10.5, 30.0], "elements": "O O O O O O O O O O Si O O Si O Si O Si Si Si O O Si O Si Si O O O O O O O O O Si Si Si Si O O O O Si Si Si Si O O O O O O Si O Si Si Si O Si Si O O O Si O O O O O O O Hf O O Hf O O O Hf Hf O Hf O Hf Hf Hf Hf O Hf O O Hf O O O Hf Hf Hf O O O O O O O O O O O O Hf Hf O Hf Hf O O O Hf O O Hf O O O O O Hf O O O O O O Hf O O Hf O O O O Hf O O Ag Ag Ag O Ag O Sr Sr O Sr O Sr Sr O O O Sr Ag Ag", "tags": "000000101001100110010111001110000001011111110011010100101011101010111111111211222211112211212122112222211112221211221211111121212122122122112222111111111111111111111", "positions_angstrom": [[5.554, 1.892, 6.288], [6.562, 4.452, 5.78], [10.26, 9.547, 7.725], [0.335, 1.472, 8.844], [4.855, 10.169, 7.652], [3.696, 0.195, 5.312], [9.016, 2.085, 11.425], [0.95, 10.071, 5.399], [2.041, 8.491, 11.904], [6.982, 8.707, 7.753], [5.445, 3.518, 6.582], [3.54, 7.316, 13.733], [6.565, 1.366, 10.485], [2.313, 3.588, 6.216], [0.058, 5.784, 7.991], [4.276, 6.413, 9.575], [0.389, 3.656, 12.615], [0.138, 5.9, 6.376], [1.889, 1.726, 8.448], [2.965, 9.521, 17.09], [4.656, 7.613, 8.558], [2.836, 5.841, 8.962], [3.958, 3.488, 12.936], [8.319, 4.438, 12.552], [2.177, 0.62, 5.772], [10.296, 10.442, 9.054], [9.111, 2.344, 13.993], [4.245, -0.041, 11.02], [7.852, 3.511, 9.593], [8.821, 9.131, 5.695], [3.919, 3.954, 6.124], [5.776, 3.847, 8.172], [0.394, 7.495, 6.027], [2.238, 0.575, 7.38], [6.264, 9.827, 5.512], [5.878, -0.014, 11.07], [7.304, 8.705, 6.14], [3.25, 1.219, 11.304], [1.179, 5.888, 9.209], [3.158, 3.297, 14.338], [8.73, 0.559, 9.377], [5.78, 5.63, 9.836], [3.922, 6.811, 11.122], [1.418, 4.564, 11.763], [7.601, 5.665, 6.222], [6.919, 4.729, 8.976], [8.057, 1.889, 10.121], [4.049, 8.279, 17.173], [7.612, 5.646, 7.845], [1.588, 6.052, 12.441], [9.173, 5.46, 5.776], [9.872, 8.274, 12.083], [2.057, 3.175, 7.763], [10.387, 9.056, 6.183], [0.506, 9.794, 10.298], [5.102, 0.3, 6.168], [8.226, 7.208, 15.603], [5.566, 8.991, 8.518], [0.841, 4.694, 10.258], [0.62, 8.402, 11.097], [9.292, 3.166, 12.625], [7.103, 7.134, 5.685], [8.206, 5.625, 15.344], [1.957, 2.213, 5.35], [2.833, 7.133, 12.298], [1.336, 4.87, 5.866], [6.115, 9.284, 9.993], [9.794, 7.657, 15.827], [4.367, 2.134, 12.138], [0.815, 7.28, 9.938], [2.788, 1.711, 9.799], [6.502, 10.124, 12.498], [8.006, 1.666, 18.046], [8.033, 8.73, 20.393], [7.933, 5.952, 20.653], [0.962, 6.235, 22.786], [4.531, 3.505, 20.049], [8.065, 0.741, 20.546], [7.962, 4.869, 24.262], [9.712, 3.57, 23.891], [4.464, 0.986, 22.789], [4.464, 4.866, 24.258], [9.444, 4.437, 20.115], [1.01, 0.83, 20.543], [9.979, 9.571, 16.742], [7.902, 7.244, 19.021], [6.21, 8.818, 23.888], [6.215, 3.573, 23.889], [9.52, 3.131, 18.436], [6.36, -0.446, 20.214], [6.21, 7.346, 22.496], [5.224, 4.418, 13.26], [0.961, 0.984, 22.79], [1.057, 6.058, 20.658], [0.961, 7.675, 24.311], [7.96, -0.383, 24.266], [4.437, 7.03, 18.796], [9.714, -0.595, 20.171], [9.71, 8.82, 23.889], [2.713, 2.095, 22.505], [9.712, 2.096, 22.503], [7.959, 7.675, 24.308], [4.465, 2.426, 24.315], [4.402, 6.042, 20.633], [2.603, 5.929, 18.501], [6.882, 2.738, 16.934], [0.18, -0.351, 15.014], [4.458, -0.384, 24.261], [9.712, 7.346, 22.499], [2.712, 7.347, 22.499], [0.793, 2.549, 16.676], [7.961, 6.234, 22.784], [2.655, 4.507, 20.069], [8.283, 0.182, 16.579], [4.461, 6.234, 22.784], [2.713, 3.57, 23.891], [0.872, 8.802, 20.499], [0.963, 4.865, 24.259], [6.156, 5.833, 18.614], [6.119, 4.61, 20.238], [9.68, 5.886, 18.688], [0.774, 3.555, 20.234], [1.067, 7.327, 19.155], [9.726, 8.396, 18.602], [7.963, 2.427, 24.316], [10.034, 0.472, 18.401], [9.709, 4.817, 22.303], [6.335, 0.571, 18.49], [7.962, 0.983, 22.791], [2.865, 0.174, 18.298], [0.961, 2.424, 24.318], [2.704, -0.432, 22.304], [3.019, 8.225, 19.616], [2.712, 4.819, 22.305], [9.708, -0.432, 22.306], [2.621, -0.449, 20.26], [4.462, 7.674, 24.312], [6.209, -0.432, 22.305], [0.841, 2.176, 18.606], [5.93, 8.378, 19.177], [0.959, -0.385, 24.263], [6.214, 4.818, 22.301], [6.215, 2.097, 22.502], [2.71, 8.821, 23.889], [7.658, 3.408, 19.974], [2.56, 3.167, 18.576], [9.072, 6.386, 12.466], [6.378, 5.939, 12.159], [3.247, -0.375, 13.755], [2.928, 4.059, 11.767], [3.314, 5.42, 14.923], [7.536, 7.625, 17.039], [6.118, 9.506, 16.453], [1.178, 1.809, 14.499], [3.562, -0.079, 15.872], [10.117, 4.673, 16.583], [7.514, 8.219, 14.538], [8.789, 10.147, 13.389], [4.514, 2.117, 17.93], [4.474, 0.379, 20.642], [2.062, 0.908, 12.314], [1.487, 8.806, 17.2], [7.025, 3.672, 14.714], [5.509, 8.337, 13.391], [1.354, 8.154, 14.665]]}, "run_times": ["melt and quench of 2 cells with the learned potential PET-MAD, 64 runs (165 atoms): 2,866 to 7,043 s each on 4 vCPUs (AMD EPYC, Intel Xeon).", "r²SCAN relaxation, 124 runs (165 atoms): 115 to 1,288 s each on 16 vCPUs (AMD EPYC, Intel Xeon).", "HSE06 single point, 4 runs (165 atoms): 513 to 999 s each on 16 vCPUs (AMD EPYC, Intel Xeon)."]}